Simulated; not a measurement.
{"formula": "LaPt5", "space_group": "P6/mmm", "property": "phonon-limited electrical resistivity", "method": {"name": "Harmonic phonons and their coupling to the electrons by linear response in PBEsol, with spin–orbit coupling, and then the Boltzmann equation, whose result our own script scales to the converged plasma energy", "program": "dft", "known_error": "In our tests on 16 heavy metals it gave 0.6 to 1.3 times the measured resistivities, and typically 0.85 times."}, "notes": ["The mesh of phonons stands for a supercell 13 Å wide. The electrons' smearing of 0.4 eV, with which the phonons were calculated, can hide a weak charge-density wave. For the sums over the Fermi surface, the phonons and their coupling were interpolated onto a much denser mesh.", "The resistivity that is given without an axis is the inverse of the conductivity's mean over directions, the mean free path is a mean too, and the plasma energy a root mean square.", "In our tests on 19 superconductors, which were without spin–orbit coupling, λ in PBEsol missed the value inferred from experiment by a factor of 1.4 on average.", "It's in PBEsol since we don't run r²SCAN's linear response with spin–orbit coupling."], "caution": "Some of these results are doubtful; see the notes after them.", "values": {"resistivity_300K_microohm_cm": 31, "resistivity_by_axis_300K_microohm_cm": {"a": 45, "c": 19}, "resistivity_rise_300K_percent_per_K": 0.35, "resistivity_77K_microohm_cm": 6.3, "resistivity_of_8nm_wire_along_best_of_three_axes_300K_microohm_cm": 24, "current_weighted_mean_free_path_300K_nm": 4.3, "drude_lifetime_300K_fs": 9.4, "electronic_thermal_conductivity_by_wiedemann_franz_300K_W_per_m_K": 24, "plasma_energy_eV": 4.1, "plasma_energy_by_axis_eV": {"a": 3.4, "c": 5.2}, "root_mean_square_fermi_speed_1e6_m_per_s": 0.41, "states_of_both_spins_at_fermi_level_per_eV_per_atom": 0.7, "electron_phonon_coupling_lambda": 0.43, "transport_electron_phonon_coupling": 0.44, "phonon_energy_below_which_half_of_the_transport_coupling_lies_meV": 9.7, "phonon_energy_below_which_half_of_the_resistivity_at_77K_lies_meV": 9.3}, "structure": {"cell": {"a": 5.424, "c": 4.398}, "sites": [["La", "1a", 0, 0, 0], ["Pt", "2c", "1/3", "2/3", 0], ["Pt", "3g", 0.5, 0, 0.5]], "relaxed_in": "r²SCAN", "starting_structure": "a measured one from the Crystallography Open Database"}, "ground_state": {"method": "r²SCAN", "program": "dft", "energy_above_hull_meV_per_atom": 0, "magnetic_order": "none"}, "notes_on_the_results": {"notes": ["The values aren't for the structure given, but for the one to which it relaxes again in PBEsol without spin–orbit coupling, where its volume is 2.1% smaller.", "In μΩ cm, the resistivity is 1207 times the transport coupling, λ_tr, over the square of the plasma energy in eV, times 0.98 for how fully 300 K excites the phonons, and times 1.00 for the rest: the current favours the states that scatter least, and the bands change within kT of the Fermi level. The rise with temperature and the value at 77 K are by Ziman's formula, which at 77 K lay 10 to 80% above the full Boltzmann equation in our tests.", "The wire is a square one along c, the best of three directions at right angles, whose walls scatter every electron diffusely. Wires in other directions may differ: in our two tests on cubic metals, they gave up to 7% more in NiAl, and about twice as much in ReO₃.", "The mean free path isn't scaled to the converged plasma energy, and its convergence with the mesh for the Fermi surface wasn't checked. With an eighth of the points on the mesh for the Fermi surface, the resistivity comes out 1% lower, and the wire's differs by 1%. The full mesh's density of states is within 3% of the converged one. The phonons' own mesh wasn't refined. The phonons were calculated directly at none of the wavevectors that would double the primitive cell, so an instability there could be missed."]}, "run_times": {"this_property": ["PBEsol single point, 2 runs (6 atoms): 5 s (150 k-points) and 14 s (891 k-points) on 4 vCPUs (Intel Xeon).", "PBEsol relaxation, 2 runs (6 atoms): 19 s (441 k-points, 6 steps) and 22 s (891 k-points, 4 steps) on 4 vCPUs (Intel Xeon).", "PBEsol+SOC DFPT electron–phonon coupling with its ground state, Boltzmann resistivity and Eliashberg equations (6 atoms, 9×9×9 k-mesh, 3×3×3 q-mesh, 20×20×20 fine k- and q-mesh): 33 min on 60 vCPUs (Intel Xeon).", "Together these used 33 vCPU-hours."]}}